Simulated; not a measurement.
{"formula": "NiPd2Pt", "space_group": "P4/mmm", "property": "band gap", "method": {"name": "HSE06, without phonons or spin–orbit coupling", "program": "dft", "known_error": "In our tests HSE06 closed several narrow gaps, of up to 0.3 eV, and an optical one of 0.75 eV. A zero can also be false where the real crystal has a lower symmetry."}, "notes": ["The remaining notes are on the crystal's structure and ground state.", "r²SCAN can give a metal moments that are too large, or that the real one lacks, and can choose the wrong order."], "caution": "The crystal's structure or ground state is in some doubt; see the notes after the results.", "values": {"band_gap_eV": 0.0}, "structure": {"cell": {"a": 3.832, "c": 3.836}, "sites": [["Ni", "1a", 0, 0, 0], ["Pd", "2e", 0, 0.5, 0.5], ["Pt", "1c", 0.5, 0.5, 0]], "relaxed_in": "r²SCAN", "starting_structure": "a calculated one from the Alexandria database"}, "ground_state": {"method": "r²SCAN", "program": "dft", "energy_above_hull_meV_per_atom": 55, "band_gap_eV": 0.0, "band_gap_with_spin_orbit_eV": 0.0, "magnetic_order": "ferromagnetic"}, "notes_on_the_results": {"notes": ["Neither spin has a gap at the Fermi level in HSE06.", "The remaining notes are on the crystal's structure and ground state.", "The crystal lies 55 meV per atom above another structure of this formula, one built by analogy with a form of CoPd₂Pt, in space group P4mm."]}, "run_times": {"this_property": ["HSE06 single point with band energies (4 atoms, 250 k-points, bands at 10 k-points, spin-polarised): 27 s on 16 vCPUs (Intel Xeon).", "HSE06 single point (4 atoms, 250 k-points, spin-polarised): 8 s on 16 vCPUs (AMD EPYC).", "Together these used 9.3 vCPU-minutes."]}}